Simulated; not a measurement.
{"formula": "ZrAl8C7", "space_group": "R-3m", "property": "dilute substitutional solute", "of": {"solute": "Cu"}, "method": {"name": "r²SCAN supercell, relaxed in a fixed cell and corrected for its strain", "program": "dft", "known_error": "In pure non-magnetic metals, plain r²SCAN missed 22 measured heats of solution by 0.13 eV on average and up to 0.5, 32 changes of volume by 0.6 Å³ and up to 3.8, with transition metals' the worst, and 18 bindings with a vacancy by 0.07 eV and up to 0.2, and all three heats at saturation were 0.3 to 0.7 eV too high; no compound was checked."}, "notes": ["An element's sites are numbered in the order in which the structure lists them."], "caution": "Some of these results are doubtful; see the notes after them.", "values": {"replaces": "Al", "site": ["Al", "6c", 0, 0, 0.3733], "heat_of_solution_from_its_element_eV": 2.52, "chemical_potential_of_the_replaced_atom_for_that_heat_from_its_element_eV": -0.39, "heat_of_solution_at_saturation_eV": 2.68, "change_of_volume_Å3_per_solute_atom": -0.3}, "structure": {"cell": {"a": 3.343, "c": 57.826}, "sites": [["Zr", "3a", 0, 0, 0], ["Al", "6c", 0, 0, 0.1839], ["Al", "6c", 0, 0, 0.2544], ["Al", "6c", 0, 0, 0.3733], ["Al", "6c", 0, 0, 0.4438], ["C", "3b", 0, 0, 0.5], ["C", "6c", 0, 0, 0.217], ["C", "6c", 0, 0, 0.3095], ["C", "6c", 0, 0, 0.4066]], "relaxed_in": "r²SCAN", "starting_structure": "a calculated one from the Materials Cloud three-dimensional crystals database, as copied in the data set Massive Atomic Diversity"}, "ground_state": {"method": "r²SCAN", "program": "dft", "energy_above_hull_meV_per_atom": 11, "magnetic_order": "none"}, "notes_on_the_results": {"notes": ["One atom of Cu took the place of one of Al or C or Zr in a supercell of 112 atoms that repeats every 8.8 Å, and the atoms were relaxed in the fixed cell. Each of nine unlike sites was calculated.", "Its heat of solution on Al3 is 2.52 eV, counted from fcc Cu (space group Fm-3m). That is for the growth of the host that favours the solute most, with a chemical potential, counted from the element at 0 K, of −0.39 eV for Al, in equilibrium with elemental C and solid Al₄C₃ from the Materials Project. The heat would be 2.54 eV on C3, 2.66 eV on C1, 2.82 eV on Al1, 3.08 eV on C4, 3.51 eV on C2, 3.72 eV on Al2, 3.73 eV on Al4 and 4.04 eV on Zr, in the growth that favours each. At saturation the heat on Al3 is 2.68 eV, with chemical potentials, counted from the elements at 0 K, of −0.16 eV for Cu and −0.39 eV for Al, in equilibrium with elemental C, solid Al₄C₃ from the Materials Project and solid Cu₉Al₄ from the Materials Project. The higher the heat at saturation, the less dissolves.", "With the Cu on Al3, relaxing moves the nearest atoms: 4 C by 0.06 Å outwards on average. The Cu ends 0.11 Å off the site, and as nearest neighbours has 4 C at 2.05 to 2.18 Å. By the cell's stress and the host's bulk modulus, each atom of Cu would shrink the crystal by 0.3 Å³, or 3% of a mean atom's volume. The Cu has next to no moment.", "On C3 the Cu would change the volume by +8.0 Å³, ends 0.53 Å off the site, has next to no moment, and has 4 Al at 2.36 to 2.66 Å and 3 Zr at 2.80 Å. On C1 it would change the volume by +11.6 Å³, has next to no moment, and has 6 Al at 2.37 Å. On Al1 it would change the volume by +0.5 Å³, has next to no moment, and has 4 C at 1.99 to 2.29 Å. On C4 it would change the volume by +4.8 Å³, ends 1.63 Å off the site, has next to no moment, and has 2 C at 2.11 Å and 3 Al at 2.22 to 2.33 Å. On Zr it would change the volume by −4.1 Å³, has a moment of 0.38 μB, and has 6 C at 2.43 Å.", "No site between the atoms was calculated. Each cell was relaxed again after the Cu had been pushed 0.3 Å off its place, so that no symmetry could hold it. That gained no more than 0.02 eV. A lower form may still have been missed. Zero-point motion and the entropy of vibrations are left out.", "Only the neutral solute was calculated. The host's bands only touch or overlap slightly, so the real crystal may have a gap, and a charged solute may then cost less.", "The remaining notes are on the crystal's structure and ground state.", "The ground state's bands, in r²SCAN, touch or overlap only slightly, and that functional can close a real gap."]}, "run_times": {"this_property": ["Choice of a supercell, 2 runs: 2 to 3 s each on 16 vCPUs (AMD EPYC).", "r²SCAN single point (16 atoms, 980 k-points): 46 s on 16 vCPUs (AMD EPYC).", "r²SCAN single point, 20 runs: from 35 s (16 atoms, 980 k-points) to 12 min (112 atoms, 140 k-points, spin-polarised) on 16 vCPUs (AMD EPYC), summing to 76 min.", "r²SCAN relaxation in a fixed cell, 31 runs (112 atoms, 18 k-points): from 39 s (5 steps) to 4.4 min (spin-polarised, 8 steps) on 16 vCPUs (AMD EPYC), summing to 49 min.", "Together these used 34 vCPU-hours.", "Its runs, timed or not, include those on the perfect crystal, but not any shared ones behind its elements' energies and its competing phases."]}}